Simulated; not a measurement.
{"formula": "V3MnGa", "space_group": "C2/m", "property": "orbital make-up of the electronic states", "method": {"name": "r²SCAN, with Löwdin's projections of the states", "program": "our DFT code", "known_error": "In our tests on 61 crystals, our DFT code and VASP agreed within 0.05 eV on a centre and 1 point on a share nine times in ten, but another choice of orbitals often changes a share by 10 to 60% of itself, and typically moves a centre by 0.1 eV, or by 0.3 for an early metal's d and 0.7 for a metal's p."}, "notes": ["Our DFT code projects the states on free atoms' orbitals, made orthogonal by Löwdin's method, and our own script averages over energy, so counts and shares are approximate.", "A shell's centre is the mean energy of the middle 80% of its filled states, over all its element's atoms, and its marks are the means around their 10% and 90% points. Its count includes its share of the bonds, so a formally empty shell has one too.", "Energies are from the Fermi level, and states are counted down to −12 eV, or −17 for V 3d, Ga 4s and Ga 4p. A shell may have gaps between its marks, so its centre is a mean and needn't be a level. Weight in a distant band can pull a mark far out, and the centre too.", "Densities of states are of both spins, and are converged to about 5%, except beside narrow peaks and in dips. Those at the Fermi level are averaged over about 0.1 eV, so beside a steep edge they take in its tail.", "The rest of the states lies in shells that aren't named, such as most elements' outer s, or in no orbital, as between the atoms. Most metals' empty p shells aren't projected on, so their neighbours' counts and shares take in part of that weight.", "The remaining notes are on the crystal's structure and ground state.", "r²SCAN can give a metal moments that are too large, or that the real one lacks, and can choose the wrong order.", "r²SCAN's large moments on V made several metals' volumes over 5% too large in our tests."], "structure": {"cell": {"a": 8.965, "b": 4.207, "c": 7.454, "beta": 103.58}, "sites": [["V", "4i", 0.0569, 0, 0.3602], ["V", "4i", 0.1484, 0, 0.0586], ["V", "4i", 0.2403, 0, 0.7529], ["Mn", "4i", 0.3435, 0, 0.4563], ["Ga", "4i", 0.4516, 0, 0.1602]], "relaxed_in": "r²SCAN", "starting_structure": "a calculated one from the Alexandria database"}, "values": {"filled_shells": {"V 3d": {"electrons_per_atom": 4.0, "centre_eV": -1.54, "lower_mark_eV": -3.4, "upper_mark_eV": -0.4}, "Mn 3d": {"electrons_per_atom": 5.7, "centre_eV": -2.47, "lower_mark_eV": -3.7, "upper_mark_eV": -0.9}, "Ga 4s": {"electrons_per_atom": 1.2, "centre_eV": -7.21, "lower_mark_eV": -8.9, "upper_mark_eV": -3.2}, "Ga 4p": {"electrons_per_atom": 2.7, "centre_eV": -3.1, "lower_mark_eV": -5.7, "upper_mark_eV": -0.9}}, "states_at_the_fermi_level_per_eV_per_atom": 0.39, "mean_states_per_eV_per_atom_in_ranges_from_the_fermi_level": {"−1.5 to 0 eV": 1.14, "−0.3 to 0 eV": 0.71, "0 to 0.3 eV": 0.52, "0 to 1.5 eV": 0.7}, "shares_at_the_fermi_level_percent": {"V 3d": 74, "Mn 3d": 12, "Ga 4p": 5, "the rest": 9}, "states_at_the_fermi_level_per_eV_per_atom_of_its_element": {"V 3d": 0.48, "Mn 3d": 0.24, "Ga 4s": 0.009, "Ga 4p": 0.096}}, "ground_state": {"method": "r²SCAN", "program": "our DFT code", "energy_above_hull_meV_per_atom": 100, "magnetic_order": "antiferromagnetic"}, "notes_on_the_results": {"notes": ["Within 1.5 eV of the Fermi level the density of states, per eV and atom and averaged over about 0.1 eV, is highest (1.47) at −1.05 eV. Within 1.5 eV of the Fermi level it is lowest (0.38) at +0.05 eV."]}, "run_times": {"this_property": ["Our DFT code, r²SCAN single point with density of states (20 atoms, 405 k-points, 2,048-point k-mesh for the density of states, spin-polarised): 2.8 min on 16 vCPUs (AMD EPYC)."]}}